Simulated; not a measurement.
{"formula": "C8H12O4", "space_group": "P-1", "property": "relaxed structure and formation energy", "method": {"name": "r²SCAN+rVV10", "program": "dft", "known_error": "On molecular and organic crystals with hydrogen in our tests, none with a Hubbard U, it put 14 formation energies 0.1 eV per atom below their measured enthalpies, and made volumes 5% too small, on average. Its competing phases and elements may have used any of our builds. Put on one zero, their energies agreed within 0.13 meV per atom in nine of ten, but about one magnetic run in fifty ended in another state."}, "notes": ["The hull is built from a list of measured and predicted phases of these elements, in the same method. Most of those were relaxed by a learned potential and then loosely by DFT, which in a few left the potential's cell as it was.", "The formation energy leaves out zero-point energy, which matters with so much hydrogen.", "The cohesive energy is relative to free atoms, and not to free molecules.", "An organic compound can lie far above the hull and still keep, since its bonds change only over high barriers.", "A label such as C1 counts that element's sites, in the structure's order.", "The formation energy is relative to graphite, H₂ molecules and O₂ molecules.", "In a crystal of molecules, the gap in r²SCAN+rVV10 was typically 35 to 45% narrower than by G₀W₀ in our tests."], "structure": {"cell": {"a": 5.651, "b": 5.908, "c": 6.175, "alpha": 92.59, "beta": 111.23, "gamma": 100.25}, "sites": [["C", "2i", 0.0915, 0.2331, 0.4637], ["C", "2i", 0.1654, 0.2293, 0.8833], ["C", "2i", 0.1913, 0.8759, 0.654], ["C", "2i", 0.2453, 0.1421, 0.6877], ["H", "2i", 0.041, 0.8312, 0.1538], ["H", "2i", 0.2088, 0.4182, 0.9104], ["H", "2i", 0.2701, 0.8109, 0.8227], ["H", "2i", 0.2766, 0.165, 0.0438], ["H", "2i", 0.2903, 0.8237, 0.5426], ["H", "2i", 0.4615, 0.6336, 0.322], ["O", "2i", 0.1973, 0.3938, 0.3921], ["O", "2i", 0.4855, 0.7766, 0.253]], "relaxed_in": "r²SCAN+rVV10", "before_relaxation": {"source": "a measured one from the Crystallography Open Database", "space_group": "P-1", "cell": {"a": 5.795, "b": 6.076, "c": 6.441, "alpha": 91.97, "beta": 111.59, "gamma": 101.82}, "sites": [["C", "2i", 0.0946, 0.2271, 0.4638], ["C", "2i", 0.163, 0.2285, 0.8675], ["C", "2i", 0.185, 0.8826, 0.6516], ["C", "2i", 0.2409, 0.143, 0.6822], ["H", "2i", 0.0154, 0.8346, 0.1697], ["H", "2i", 0.1947, 0.3907, 0.8803], ["H", "2i", 0.25, 0.8301, 0.7979], ["H", "2i", 0.2609, 0.1828, 0.008], ["H", "2i", 0.2752, 0.8353, 0.564], ["H", "2i", 0.4642, 0.6583, 0.3092], ["O", "2i", 0.2, 0.3806, 0.3916], ["O", "2i", 0.4921, 0.7766, 0.2556]]}}, "values": {"formation_energy_eV_per_atom": -0.412, "energy_above_hull_meV_per_atom": 175, "cohesive_energy_eV_per_atom": 4.62, "band_gap_eV": 3.65, "gap_is_direct": false, "least_direct_gap_eV": 3.7, "density_g_per_cm3": 1.52, "volume_Å3_per_atom": 7.82, "magnetic_order": "none", "dimensions_of_bonding": 0, "is_polar": false, "nearest_neighbours_Å": {"H–O": 0.97, "C–H": 1.09, "C–O": 1.22}, "neighbours": {"C1": "1 O at 1.22 Å and 2 C at 1.50 and 1.52 Å", "C2": "3 H at 1.09 Å and 1 C at 1.53 Å", "C3": "2 H at 1.09 and 1.10 Å (109° apart) and 2 C at 1.50 and 1.54 Å (C–C–C 113°)", "C4": "1 O at 1.41 Å and 3 C (1 at 1.52, 1 at 1.53 and 1 at 1.54 Å)", "H1, H2, H3, H4 and H5": "1 C at 1.09 to 1.10 Å", "H6": "1 O at 0.97 Å, facing 1 O at 2.05 Å (O–H···O 144°)", "O1": "1 C at 1.22 Å", "O2": "1 H at 0.97 Å and 1 C at 1.41 Å"}, "lowest_mixture_of_other_formulas": [{"formula": "H2O", "space_group": "R-3", "share_of_atoms": 0.5, "formation_energy_eV_per_atom": -1.067, "structure_is_from": "the Materials Project"}, {"formula": "C", "share_of_atoms": 0.292}, {"formula": "CH4", "space_group": "I-43m", "share_of_atoms": 0.208, "formation_energy_eV_per_atom": -0.258, "structure_is_from": "the Materials Project"}], "energy_above_that_mixture_meV_per_atom": 175}, "measured": ["Measured at 298 K: a = 5.795 Å, b = 6.076 Å, c = 6.441 Å, α = 91.97°, β = 111.59° and γ = 101.82° (Nikolaenko et al., Acta Crystallographica E, 2007; COD 2216740). The relaxed volume is 8.4% smaller. In the measured cell, the relaxed fractional coordinates put every atom but H within 0.10 Å of its measured place, and every H within 0.26 Å. A measured place of H is often rough, above all where it was found with X-rays, which hardly see H and put it too near the atom that it is bonded to.", "Measured: volume 8.54 Å³/atom (298 K, diffraction).", "Measured: volume 8.83 Å³/atom (296 K, diffraction)."], "notes_on_the_results": {"notes": ["DFT reaches this structure both by itself and after a learned potential has taken the relaxation's first steps. No distortion of lower symmetry was looked for, except any that an order of spins or orbitals brings, so the crystal may be unstable against one.", "Its volume ends 8% smaller than in the measured structure from which it began. The calculation leaves out thermal and zero-point expansion.", "The strongest bonds, judged by their lengths, form separate C₈H₁₂O₄ groups, and the shortest contact between those is H–O at 2.05 Å. Between atoms other than H it is O–O at 2.90 Å.", "Another structure of this formula, in space group P2_1/c, made of separate C₄H₆O₂ molecules, lies 16 meV per atom below the crystal. That structure has a formation energy of −0.427 eV per atom and 8.2 Å³ per atom, and is listed with 96 atoms in its primitive cell. On its own mesh of k-points, that structure's gap is 5.4 eV in r²SCAN+rVV10.", "No moments survive from a start with parallel spins.", "The band gap is indirect, from a point near k = (0.22, 0.19, 0.33) to a point near k = (0.33, −0.02, 0.06). The least direct gap lies at a point near k = (0.34, 0.06, 0.15). Here k is in the reciprocal axes of the conventional cell."]}, "run_times": {"relaxation_and_ground_state": ["The learned potential PET-MAD, first guess at the structure, which DFT may not use (24 atoms): 17 s on 4 vCPUs (Intel Xeon).", "r²SCAN+rVV10 single point, 2 runs (24 atoms, 48 k-points, spin-polarised): 5 to 8 s each on 16 vCPUs.", "r²SCAN+rVV10 relaxation, 4 runs (24 atoms): from 7 s (48 k-points, 14 steps) to 19 s (240 k-points, 2 steps) on 16 vCPUs, summing to 47 s.", "r²SCAN+rVV10 single point with band energies, 3 runs (24 atoms, 60 k-points): from 9 s (bands at 91 k-points) to 10 s (bands at 45 k-points) on 16 vCPUs (Intel Xeon), summing to 29 s.", "Together these used 25 vCPU-minutes."]}}